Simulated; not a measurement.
{"formula": "AgCu2SbS4", "space_group": "I-42m", "property": "point defect", "of": {"defect": "F on S's site"}, "method": {"name": "r²SCAN supercell at one k-point, searched from several starting structures in PBEsol, corrected for its size, and set against HSE06's band edges", "program": "VASP 6.6.1, with our DFT code for the band edges and the permittivity, and pydefect 0.10.1 for the correction", "known_error": "Twenty donors' levels were 0.15 eV from measured ones on average, but the seven deeper than 0.1 eV were 0.4 off and the worst 1.4; formation energies were 0.5 eV off for Schottky and Frenkel pairs, nearly all in halides, and a like calculation of neutral oxygen vacancies was 0.8 eV off; those tests had no host whose gap r²SCAN closes."}, "notes": ["Charges from +1 to −1 were calculated, in a supercell of 48 atoms whose images lie 10.3 Å apart. There, at one mean-value k-point, away from Γ, VASP relaxed eight defect structures with PBEsol, and then, with r²SCAN, the best at each charge that the defect held. A relaxation stops, often at its first step in the second functional, once it is predicted to gain under 4 meV more in the first or 8 meV in the second, and that gain is counted. One that runs out of steps may have up to 50 meV left. The size correction (after Kumagai and Oba) uses a static permittivity of 14.9 to 19.5 by axis, from our DFT code's perturbation theory with r²SCAN. That functional gives this crystal next to no gap, so the permittivity is a rough one, from a coarse k-mesh that avoids the points of high symmetry.", "F₂ is taken as no richer than at 1000 K and 1 bar, and all else is at 0 K.", "The values leave out spin–orbit coupling.", "The remaining notes are on the crystal's structure and ground state.", "r²SCAN puts Cu's and Ag's filled d levels too high, so such a compound's gap is typically 0.6 to 1.1 eV too narrow, and can close."], "caution": "Some of these results are doubtful; see the notes after them.", "values": {"host_band_gap_eV": 0.71, "stable_charges": null, "transition_levels": [{"charges": "0/-1", "above_valence_band_eV": null, "below_conduction_band_eV": null}], "formation_energy_with_fermi_level_at_valence_band_top_eV": {"0": null, "-1": 1.49}, "formation_energy_with_fermi_level_in_mid_gap_eV": null, "growth_for_these_energies": {"favours_the_defect": "most", "chemical_potentials_from_elements_at_0_K_eV": {"F": -3.03, "S": -0.01}, "in_equilibrium_with": ["the phases into which the crystal would decompose, in its place", "solid AgS₂ (structure by analogy)", "solid Ag₃SbS₃ from the Materials Project", "solid Cu₉Sb₄S₁₂ (structure by analogy)", "solid CuS from our own calculations", "solid SbF₃ from the Materials Project"]}}, "structure": {"cell": {"a": 5.579, "c": 10.71}, "sites": [["Ag", "2a", 0, 0, 0], ["Cu", "4d", 0, 0.5, 0.25], ["Sb", "2b", 0, 0, 0.5], ["S", "8i", 0.2402, 0.2402, 0.3603]], "relaxed_in": "r²SCAN", "starting_structure": "a calculated one from the Alexandria database"}, "ground_state": {"method": "r²SCAN", "program": "our DFT code", "energy_above_hull_meV_per_atom": 18, "magnetic_order": "none"}, "notes_on_the_results": {"notes": ["Aligned by the mean electrostatic potential, HSE06's valence-band top lies 0.56 eV below r²SCAN's, and its conduction-band bottom 0.15 eV above r²SCAN's, whose gap is 0.00 eV with the supercell's settings. Since its bands meet or nearly do, r²SCAN's edges needn't be the same states as HSE06's, so whatever rests on them is rough. Unless it is said below, a deep level stays put while those edges move, so its depth changes by that edge's shift.", "At a charge of −1, it has 2 Cu at 2.15 to 2.18 Å and 1 Ag at 2.44 Å, where S had 2 Cu at 2.30 Å, 1 Sb at 2.41 Å and 1 Ag at 2.54 Å (of which 1 Sb is now 2.83 Å away), and lies 0.8 Å off the site.", "These energies put the crystal 18 meV per atom above its competing phases of other formulas, which is within the functional's error, so it is taken as level with them, which narrows the chemical potentials' range or fixes them.", "By a count of its electrons it could be a donor, but no run at a positive charge gave a state that is counted. r²SCAN's valence band lies above HSE06's, and may cover a donor level. So any level near that band may be wrong, and a positive charge may be stable. The hole at a charge of 0 may then be deep, so that charge's energy and levels aren't settled. That charge may be the lowest in mid-gap, so the energy there isn't settled.", "These numbers aren't settled, and are only for information. The charges that came out stable are 0 and −1. With the Fermi level at the valence-band top, the formation energy came out at 1.47 eV at a charge of 0. Counted from the valence-band top, the runs put the level (0/−1) at 0.02 eV. In mid-gap the formation energy came out at 1.13 eV.", "With so narrow a gap in r²SCAN the bands are far from parabolic, so the band mass is rough, and so is a shallow level's depth. Only the nearest neighbours are listed, so longer bonds may be left out."]}, "run_times": {"this_property": ["Our DFT code, r²SCAN single point (8 atoms, 75 k-points): 9 s on 4 vCPUs (AMD EPYC).", "Our DFT code, HSE06 single point with band energies, 2 runs (8 atoms, 5×5×5 k-mesh): 37 s (bands at 2 k-points) and 1.8 min (bands at 3 k-points) on 16 vCPUs (AMD EPYC).", "Our DFT code, HSE06 single point (8 atoms, 5×5×5 k-mesh): 39 s on 16 vCPUs (AMD EPYC).", "Our DFT code, r²SCAN single point with band energies (8 atoms, 147 k-points, bands at 4 k-points): 6 s on 4 vCPUs (AMD EPYC 9R45).", "Our DFT code, r²SCAN DFPT permittivity and Born charges with their ground state (8 atoms, 75 k-points): 9.4 min on 4 vCPUs (Intel Xeon 6975P-C).", "Our DFT code, r²SCAN DFPT Γ-point phonons with their ground state (8 atoms, 75 k-points): 47 min on 4 vCPUs (Intel Xeon Platinum 8259CL).", "pydefect, finite-size charge corrections, 7 runs: 2 s each on 4 vCPUs, summing to 14 s.", "Its runs, timed or not, include those on the perfect crystal, and any on an element, but not those behind its hull of competing phases."]}}